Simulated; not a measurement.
{"formula": "DyPo", "space_group": "Fm-3m", "property": "Raman spectrum", "method": {"name": "harmonic modes at Γ, from force constants by displacements in r²SCAN+rVV10", "program": "Our DFT code, with our own scripts for the modes and their symmetries", "known_error": "In our tests on 8 metals, half of 23 measured Raman lines were met within 2.1%, but three were 13 to 15% off."}, "notes": ["The k-points can move a metal's low modes far: in our tests a denser mesh raised one by half in one metal, and made a large imaginary one real in another.", "The vibrations are calculated without spin–orbit coupling, which can shift them with such heavy atoms.", "Our tests of these vibrations against measurement had no crystal with a partly filled 4f shell in the core.", "The remaining notes are on the crystal's structure and ground state.", "A real form can lie above another if it is made at high pressure or temperature. DFT can also misrank two forms, as r²SCAN puts rutile above anatase, and hcp Co above bcc.", "Nearly all the compounds of Po from which the hull is built are copies of like elements' compounds, so a missing competing phase is likelier than usual.", "Dy is calculated as trivalent, with its 4f electrons held in the core, so their moment and levels are left out. Its PAW file is pslibrary's, regenerated with an added f projector that was set by agreement with VASP.", "The ground state's values with spin–orbit coupling are our DFT code's without it, plus the changes that VASP finds in r²SCAN, since our DFT code can't add it with our PAW files that hold 4f electrons in the core."], "caution": "Some of these results are doubtful; see the notes after them.", "values": {"lines_allowed_by_symmetry": 0, "strongest_line_cm-1": null, "strongest_line_percent_of_area": null, "strongest_line_efficiency_1e-9_per_cm_per_sr": 0, "total_efficiency_1e-9_per_cm_per_sr": 0, "lines": [], "optical_modes_by_where_symmetry_allows_them": {"infrared": "T1u"}}, "structure": {"cell": {"a": 6.268}, "sites": [["Dy", "4a", 0, 0, 0], ["Po", "4b", 0.5, 0.5, 0.5]], "relaxed_in": "r²SCAN+rVV10", "starting_structure": "a measured one from the Crystallography Open Database"}, "ground_state": {"method": "r²SCAN+rVV10", "program": "our DFT code", "energy_above_hull_meV_per_atom": 74, "magnetic_order_without_4f_moments": "none"}, "notes_on_the_results": {"notes": ["There is no first-order Raman line. Weaker scattering by pairs of phonons isn't calculated.", "Its harmonic spectrum, by frozen waves, has a mode of 37i cm⁻¹ at X, so the crystal may distort at 0 K, and all of this is for the undistorted structure.", "The remaining notes are on the crystal's structure and ground state.", "The crystal lies 74 meV per atom above another structure of this formula, one built by analogy with a form of YTe, in space group P-6m2."]}, "run_times": {"this_property": ["Our DFT code, r²SCAN+rVV10 finite-difference Γ-point phonons with their ground state (2 atoms, 15×15×15 k-mesh): 21 s on 16 vCPUs (Intel Xeon)."]}}